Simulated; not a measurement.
{"formula": "TiRhIrAl", "space_group": "F-43m", "property": "magnetic ground state among collinear orders", "method": {"name": "r²SCAN", "program": "dft", "known_error": "On metals with no moment on V to Ni or in an f shell in our tests, it told rightly whether a magnet has a net moment or is an antiferromagnet in 4 of 7, gave moments to 7 of 18 that have no magnetic order, and made weak magnets' moments several times too large. Its competing phases and elements may have used any of our builds. Put on one zero, their energies agreed within 0.13 meV per atom in nine of ten, but about one magnetic run in fifty ended in another state."}, "notes": ["The moments are spins alone, and a site's is that within a sphere whose radius is about 0.4 of its atom's shortest bond.", "The values with spin–orbit coupling rest on a further run, with no atom moved and the spins started along c. All the others leave it out.", "The polarisation is averaged over about 0.1 eV.", "The magnetic orders were compared without spin–orbit coupling, which is strong on Rh, and can change which is lowest."], "caution": "Some of these results are doubtful; see the notes after them.", "structure": {"cell": {"a": 6.099}, "sites": [["Ti", "4a", 0, 0, 0], ["Rh", "4c", 0.25, 0.25, 0.25], ["Ir", "4d", 0.75, 0.75, 0.75], ["Al", "4b", 0.5, 0.5, 0.5]], "relaxed_in": "r²SCAN", "starting_structure": "a calculated one from the Alexandria database"}, "values": {"magnetic_order": "ferromagnetic", "kind_of_order_is_decided_in_this_method": true, "net_moment_μB_per_formula_unit": 0.83, "magnetisation_T": 0.17, "site_moments_μB": {"Ti": 0.14, "Rh": 0.46, "Ir": 0.21}, "spin_polarisation_at_fermi_level_percent": 25, "with_spin_orbit": {"sizes_of_spin_moments_μB": {"Rh": 0.45, "Ir": 0.21}, "net_spin_moment_μB_per_formula_unit": 0.8}, "without_it_on_the_same_k_points": {"sizes_of_spin_moments_μB": {"Rh": 0.46, "Ir": 0.21}, "net_spin_moment_μB_per_formula_unit": 0.82}, "list_of_orders": [{"order": "parallel spins", "energy_meV_per_magnetic_atom": 0}, {"order": "spins opposed in 2/3 of the Rh–Rh pairs at 4.31 Å (0.1 μB on Ir)", "energy_meV_per_magnetic_atom": 11.0}, {"order": "no moments", "energy_meV_per_magnetic_atom": 24}]}, "ground_state": {"method": "r²SCAN", "program": "dft", "energy_above_hull_meV_per_atom": 22}, "notes_on_the_results": {"notes": ["By their coarse meshes of k-points, the list's energies can be several meV off.", "DFT often gives a metal weak moments that the real one lacks, so this one's may not be real.", "This is the lowest state found from ten collinear starts. The list's distances and energies, per Rh, are from rougher runs with fewer k-points, on the structure relaxed from parallel spins. With the full k-points, and relaxed only where that promised a gain, the best other state lies 16.1 meV per Rh higher.", "It isn't a half-metal: the minority spin has a gap of 0.35 eV, but the Fermi level lies 0.22 eV above it."]}}